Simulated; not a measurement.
{"formula": "SrMn2As2", "space_group": "I4/mmm", "property": "surface energy and band edges", "of": {"face": "(1 0 1)", "termination": "half a plane of Sr, with Mn at 0.98 Å beneath it as cut"}, "method": {"name": "r²SCAN on a slab", "program": "dft"}, "notes": ["The cut leaves half of one plane on each side, and a face that ends in a whole plane can have very different values.", "The slab is bare and stoichiometric. A learned potential (PET-OMat) chose its cut and starting positions, from which r²SCAN relaxed it.", "The remaining notes are on the crystal's structure and ground state.", "r²SCAN can choose the wrong magnetic order, or give one to a crystal that really has none."], "caution": "Some of these results are doubtful; see the notes after them.", "values": {"surface_energy_J_per_m2": null, "ionisation_energy_eV": null, "electron_affinity_eV": null}, "structure": {"cell": {"a": 4.085, "c": 13.083}, "sites": [["Sr", "2a", 0, 0, 0], ["Mn", "4d", 0, 0.5, 0.25], ["As", "4e", 0, 0, 0.3651]], "relaxed_in": "r²SCAN", "starting_structure": "a calculated one from the Open Quantum Materials Database", "slab": {"atoms": 40, "thickness_A": 15.6, "surface_cell": {"a": 7.15, "b": 8.17, "gamma": 73.4}}}, "ground_state": {"method": "r²SCAN", "program": "dft", "energy_above_hull_meV_per_atom": 0, "magnetic_order": "antiferromagnetic"}, "notes_on_the_results": {"notes": ["More than 3.5 Å below the face, neighbouring atoms move 2.3 Å against each other as the slab relaxes, so it may no longer be a piece of this crystal. So its figures are unreliable, and none is given as a value.", "The cut breaks 14.3 Sr–As (3.38 Å) and 7.1 Mn–As (2.54 Å) bonds per nm², besides 7.1 Mn–Mn (2.89 Å) contacts, for the two new faces together.", "The remaining notes are on the crystal's structure and ground state.", "Without a U, the gap in r²SCAN of a compound with moments on an open d shell can be several times too narrow."], "on_the_method": {"known_error": "None applies, since it gives no value."}}, "run_times": {"this_property": ["The learned potential PET-OMat, first guess at the structure, which DFT may not use (5 atoms): 8 s on 4 vCPUs (Intel Xeon).", "The learned potential PET-OMat, screening and relaxations of candidate slabs, 3 runs (at most 96 atoms): from 26 s (1 face) to 93 s (12 faces) on 16 vCPUs, summing to 2.5 min.", "r²SCAN relaxation in a fixed cell, 7 runs (spin-polarised, cell with vacuum): from 26 s (20 atoms, 16 k-points, 5 steps) to 5.2 min (40 atoms, 12 k-points, 15 steps) on 16 vCPUs (AMD EPYC), summing to 10 min.", "r²SCAN single point, 6 runs (spin-polarised): from 22 s (5 atoms, 336 k-points) to 58 s (20 atoms, 25 k-points, cell with vacuum) on 4 vCPUs, summing to 3.9 min.", "r²SCAN single point, 8 runs (spin-polarised): from 17 s (20 atoms, 16 k-points, cell with vacuum) to 63 s (30 atoms, 28 k-points, cell with vacuum) on 16 vCPUs (AMD EPYC), summing to 5.6 min.", "r²SCAN single point with band energies, 3 runs (30 atoms, spin-polarised, cell with vacuum): from 85 s (25 k-points, bands at 28 k-points) to 2.0 min (28 k-points, bands at 32 k-points) on 16 vCPUs (AMD EPYC), summing to 5.3 min.", "r²SCAN single point with band energies, 2 runs (5 atoms, bands at 1 k-point, spin-polarised): 8 s (75 k-points) and 10 s (147 k-points) on 4 vCPUs (AMD EPYC).", "HSE06 single point with band energies (5 atoms, 75 k-points, bands at 6 k-points, spin-polarised): 24 s on 16 vCPUs (AMD EPYC).", "HSE06 single point, 3 runs (20 atoms, spin-polarised, cell with vacuum): from 97 s (8 k-points) to 2.8 min (16 k-points) on 16 vCPUs (AMD EPYC), summing to 6.2 min.", "Together these used 8.4 vCPU-hours.", "These runs were for 4 cuts of its faces together."]}}